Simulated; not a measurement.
{"formula": "Hg2BrF2", "space_group": "P-1", "property": "band gap", "method": {"name": "HSE06, without phonons or spin–orbit coupling, but for the values that name the coupling", "program": "dft", "known_error": "In our tests on 150 semiconductors to which it gave 1 to 4 eV, HSE06 missed the measured gap by 0.3 eV on average, and was up to about 1 eV too narrow in ionic ones."}, "notes": ["HSE06's band edges were sought on its k-mesh, at points where the ground state's bands lie at or near their edges, and where its own levels pointed to a narrower gap. So a place that symmetry doesn't fix is usually taken from those bands, and is only rough.", "The change that spin–orbit coupling makes to the gap is from HSE06 made self-consistent with it.", "Coordinates of k are in the reciprocal axes of the conventional cell."], "caution": "The crystal's structure or ground state is in some doubt; see the notes after the results.", "values": {"band_gap_eV": 2.8, "gap_type": "indirect", "valence_top_at": "near k = (−0.28, 0.59, 0.04)", "conduction_bottom_at": "near k = (−0.06, 0.02, 0.36)", "least_direct_gap_eV": 3.01, "least_direct_gap_at": "near k = (0.02, 0, −0.42)", "band_gap_with_spin_orbit_eV": 2.77, "least_direct_gap_with_spin_orbit_eV": 2.98}, "structure": {"cell": {"a": 3.997, "b": 6.711, "c": 8.417, "alpha": 108.21, "beta": 96.29, "gamma": 105.24}, "sites": [["Hg", "2i", 0.0979, 0.4851, 0.3583], ["Hg", "2i", 0.3215, 0.1894, 0.9237], ["Br", "2i", 0.2201, 0.9589, 0.3172], ["F", "2i", 0.1928, 0.8017, 0.9144], ["F", "2i", 0.4622, 0.5014, 0.1793]], "relaxed_in": "r²SCAN+rVV10", "starting_structure": "a calculated one from the Alexandria database"}, "ground_state": {"method": "r²SCAN+rVV10", "program": "dft", "energy_above_hull_meV_per_atom": 20, "band_gap_eV": 2.12, "band_gap_with_spin_orbit_eV": 2.07, "magnetic_order": "none"}, "notes_on_the_results": {"notes": ["The remaining notes are on the crystal's structure and ground state.", "The crystal's relaxation moved far from the starting structure.", "The crystal's strongest bonds, judged by their lengths, formed chains before its relaxation, and now form a three-dimensional network."]}, "run_times": {"this_property": ["HSE06 single point with band energies, 2 runs (10 atoms): 11 s (24 k-points, bands at 3 k-points) and 47 s (72 k-points, bands at 9 k-points) on 16 vCPUs.", "HSE06+SOC single point with band energies (10 atoms, 24 k-points, bands at 3 k-points): 2.6 min on 16 vCPUs (Intel Xeon).", "Together these used 57 vCPU-minutes."]}}